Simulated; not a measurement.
{"formula": "V2Mo4Al3C3", "space_group": "C2/c", "property": "Bader charges", "method": {"name": "r²SCAN, with Bader's analysis of the density", "program": "our DFT code", "known_error": "In our tests on over 100 crystals, our DFT code's and VASP's mean charges of an element differed by 0.01 e in the median, and by about 0.3 e at most, in perchlorates, where our DFT code's match a calculation with all the electrons."}, "notes": ["A Bader charge is not an oxidation state: in a salt it's usually smaller, and in an alloy it also counts how the atoms share the space.", "Our own script averages the atoms' charges, and gives any maximum of the density on a bond between two like atoms of a non-metal or metalloid to those atoms.", "Electrons between the atoms, as in an electride, count as an atom's unless the density has a maximum there."], "structure": {"cell": {"a": 8.933, "b": 5.16, "c": 13.622, "beta": 102.59}, "sites": [["V", "8f", 0.0563, 0.0843, 0.9155], ["Mo", "8f", 0.1131, 0.4193, 0.0894], ["Mo", "8f", 0.219, 0.4156, 0.4106], ["Al", "4e", 0, 0.592, 0.25], ["Al", "8f", 0.1626, 0.0797, 0.2496], ["C", "4c", 0.25, 0.25, 0], ["C", "8f", 0.0799, 0.2396, 0.5]], "relaxed_in": "r²SCAN", "starting_structure": "a calculated one from the Open Quantum Materials Database"}, "values": {"mean_charges_e": {"V": 1.08, "Mo": 0.34, "Al": 0.37, "C": -1.54}, "mean_basin_volumes_Å3": {"V": 10.0, "Mo": 15.9, "Al": 13.7, "C": 9.4}}, "ground_state": {"method": "r²SCAN", "program": "our DFT code", "energy_above_hull_meV_per_atom": 73, "magnetic_order": "none"}, "run_times": {"this_property": ["Our DFT code, r²SCAN single point with Bader charges (24 atoms, 300 k-points): 27 s on 16 vCPUs (AMD EPYC)."]}}